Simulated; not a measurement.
{"formula": "KVCl2F", "space_group": "P4/mmm", "property": "band gap", "method": {"name": "HSE06, without phonons or spin–orbit coupling", "program": "dft", "known_error": "In our tests on 44 magnetic insulators of 3d metals, HSE06 missed the measured gap, mostly an edge of absorption, by 0.7 eV on average, and was usually too wide."}, "notes": ["Whether the gap is direct is judged in the zone of the magnetic cell, which is twice as large as the crystal's primitive cell and folds its bands.", "Excitations within a partly filled d shell can absorb light far below this gap.", "The remaining notes are on the crystal's structure and ground state.", "r²SCAN+U can choose the wrong magnetic order, or give one to a crystal that really has none."], "values": {"band_gap_eV": 3.81, "gap_type": "direct", "least_direct_gap_eV": 3.81, "sizes_of_the_largest_moments_within_atomic_spheres_μB": {"V": 2.21}}, "structure": {"cell": {"a": 5.056, "c": 4.089}, "sites": [["K", "1a", 0, 0, 0], ["V", "1d", 0.5, 0.5, 0.5], ["Cl", "2e", 0, 0.5, 0.5], ["F", "1c", 0.5, 0.5, 0]], "relaxed_in": "r²SCAN+U (U = 1 eV on V)", "starting_structure": "a calculated one from the Alexandria database"}, "ground_state": {"method": "r²SCAN+U", "program": "dft", "energy_above_hull_meV_per_atom": 40, "band_gap_eV": 2.64, "magnetic_order": "antiferromagnetic"}, "run_times": {"this_property": ["HSE06 single point with band energies (10 atoms, 32 k-points, bands at 1 k-point, spin-polarised): 10 s on 16 vCPUs (Intel Xeon)."]}}